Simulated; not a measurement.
{"formula": "YNiAl4Ge2", "space_group": "R-3m", "property": "vacancy", "of": {"defect": "Ni vacancy", "charge": 0}, "method": {"name": "r²SCAN supercell, relaxed in a fixed cell", "program": "dft", "known_error": "In 25 pure metals the vacancy's energy was 0.3 eV from the measured one on average and up to 1.1 eV off; no alloy or metallic compound was checked, and of magnetic compounds only two oxides, whose O vacancies were 0.3 and 0.9 eV too high."}, "notes": ["It is in a supercell of 56 atoms that repeats every 10.8 Å.", "In the compound the chemical potential of Ni is at most its element's, and wherever it is lower, the vacancy costs less by as much."], "values": {"formation_energy_with_its_atom_put_in_its_element_eV": 2.89, "the_same_with_no_atom_moved_eV": 2.98, "element_as": "ferromagnetic fcc Ni (space group Fm-3m)", "change_of_net_moment_muB": 0.0}, "structure": {"cell": {"a": 4.07, "c": 30.852}, "sites": [["Y", "3a", 0, 0, 0], ["Ni", "3b", 0, 0, 0.5], ["Al", "6c", 0, 0, 0.189], ["Al", "6c", 0, 0, 0.423], ["Ge", "6c", 0, 0, 0.2764]], "relaxed_in": "r²SCAN", "starting_structure": "a calculated one from the Open Quantum Materials Database"}, "ground_state": {"method": "r²SCAN", "program": "dft", "energy_above_hull_meV_per_atom": 0, "magnetic_order": "none"}, "notes_on_the_results": {"notes": ["Relaxing moves the nearest atoms: 8 Al by between 0.08 Å inwards and 0.04 Å outwards.", "A learned potential (PET-OMat) gave DFT its first guess, and found no other low minimum by pushing the atoms around this vacancy."]}, "run_times": {"this_property": ["The learned potential PET-OMat, relaxations of a supercell with a vacancy (55 atoms, 1 defect position): 34 s on 16 vCPUs (AMD EPYC).", "r²SCAN relaxation in a fixed cell, 2 runs (3×3×3 k-mesh, 4 steps): 36 s (56 atoms) and 40 s (55 atoms) on 16 vCPUs (AMD EPYC).", "r²SCAN single point, 5 runs: from 26 s (8 atoms, 1,260 k-points) to 2.2 min (55 atoms, 180 k-points) on 16 vCPUs (AMD EPYC), summing to 5.3 min.", "r²SCAN single point (8 atoms, 189 k-points): 20 s on 4 vCPUs (AMD EPYC).", "Together these used 1.9 vCPU-hours.", "Its runs, timed or not, include those on the perfect crystal, but not any shared ones behind its element's energy."]}}